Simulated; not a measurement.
{"formula": "ScGaAl6", "space_group": "Cmmm", "property": "electric field gradients and quadrupole couplings", "method": {"name": "r²SCAN", "program": "dft", "known_error": "In our tests on 74 crystals, 83 quadrupole couplings of various elements lay typically 10% from the measured ones, and within 25% four times in five, though small ones can be far off."}, "notes": ["The gradients are for atoms at rest. Vzz is the tensor's principal value of largest size. A coupling is the size of eQVzz/h, for the isotope's tabulated quadrupole moment Q (Stone, IAEA, INDC(NDS)-0833, 2021). A site's number counts its element's sites in the structure's order."], "caution": "Some of these results are doubtful; see the notes after them.", "structure": {"cell": {"a": 6.029, "b": 9.495, "c": 4.737}, "sites": [["Sc", "2a", 0, 0, 0], ["Ga", "2b", 0.5, 0, 0], ["Al", "4e", 0.25, 0.25, 0], ["Al", "4h", 0.287, 0, 0.5], ["Al", "4j", 0, 0.2232, 0.5]], "relaxed_in": "r²SCAN", "starting_structure": "a calculated one from the Alexandria database"}, "values": {"sites": {"Sc": {"Vzz_1e21_V_per_m2": 1.25, "asymmetry": 0.73, "isotope": "45Sc", "quadrupole_coupling_size_MHz": 6.66, "highest_NQR_line_MHz": 1.35}, "Ga": {"Vzz_1e21_V_per_m2": -4.71, "asymmetry": 0.18, "isotope": "69Ga", "quadrupole_coupling_size_MHz": 19.5, "highest_NQR_line_MHz": 9.79}, "Al1": {"Vzz_1e21_V_per_m2": -1.97, "asymmetry": 0.19, "Vzz_axis": "towards a neighbouring Sc", "isotope": "27Al", "quadrupole_coupling_size_MHz": 6.97, "highest_NQR_line_MHz": 2.08}, "Al2": {"Vzz_1e21_V_per_m2": -2.06, "asymmetry": 0.47, "Vzz_axis": "along a (towards a neighbouring Al)", "isotope": "27Al", "quadrupole_coupling_size_MHz": 7.29, "highest_NQR_line_MHz": 2.1}, "Al3": {"Vzz_1e21_V_per_m2": -0.59, "asymmetry": 0.22, "Vzz_axis": "along c", "isotope": "27Al", "quadrupole_coupling_size_MHz": 2.11, "highest_NQR_line_MHz": 0.626}}}, "ground_state": {"method": "r²SCAN", "program": "dft", "energy_above_hull_meV_per_atom": 115, "magnetic_order": "none"}, "notes_on_the_results": {"notes": ["At Al3, a coarser mesh of k-points changes the gradient by 5%.", "By Löwdin's projections, Al1's p orbital along the axis of Vzz holds 0.78 electrons, and the two across it 0.64 each on average; Al2's p orbital along the axis of Vzz holds 0.76 electrons, and the two across it 0.67 each on average; Al3's p orbital along the axis of Vzz holds 0.72 electrons, and the two across it 0.68 each on average. These counts move charge from anions to cations, so they compare only between sites with like neighbours, and to about 0.03 electron. In our tests an imbalance of under 0.2 electron followed the gradient poorly.", "At Sc and Ga, a coarser mesh of k-points may change the gradient by up to a quarter, or by 0.04 × 10²¹ V/m² where it is small."]}, "run_times": {"this_property": ["r²SCAN single point with electric field gradients, 2 runs (8 atoms): 13 s (1,344 k-points) and 18 s (2,880 k-points) on 16 vCPUs (Intel Xeon).", "r²SCAN single point (8 atoms, 672 k-points): 24 s on 4 vCPUs (Intel Xeon).", "Together these used 9.9 vCPU-minutes."]}}